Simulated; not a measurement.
{"formula": "BaPdPtAl5", "space_group": "Imm2", "property": "relaxed structure and formation energy", "method": {"name": "r²SCAN", "program": "dft", "known_error": "On alloys and other crystals with few anions or none in our tests, it missed measured formation enthalpies by 0.05 eV per atom and volumes by 1.5% on average. Its competing phases and elements may have used one too. Put on one zero, their energies agreed within 0.13 meV per atom in nine of ten, but about one magnetic run in fifty ended in another state."}, "notes": ["A learned potential took the relaxation's first steps, and DFT finished it. No distortion of lower symmetry was looked for, except any that an order of spins or orbitals brings, so the crystal may be unstable against one.", "The values with spin–orbit coupling rest on a further run, with no atom moved. All the others leave it out.", "The hull is built from a list of measured and predicted phases of these elements, in the same method. Most of those were relaxed by a learned potential and then loosely by DFT, which in a few left the potential's cell as it was.", "In our tests the cohesive energies of 22 transition metals missed by 0.4 eV per atom on average, and a compound carries its elements' errors in proportion.", "The states at the Fermi level are averaged over about 0.1 eV.", "A label such as Al1 counts that element's sites, in the structure's order.", "The formation energy is relative to bcc Ba, fcc Pd (ferromagnetic in r²SCAN, unlike the real metal; the moments lower that metal by about 10 meV per Pd atom), fcc Pt and fcc Al.", "Our list of phases has no other structure of this formula, so none was compared."], "values": {"formation_energy_eV_per_atom": -0.75, "energy_above_hull_meV_per_atom": 1, "cohesive_energy_eV_per_atom": 4.47, "band_gap_eV": 0.0, "states_at_fermi_level_per_eV_per_atom": 0.28, "unenhanced_sommerfeld_coefficient_mJ_per_K2_per_mol_of_atoms": 0.66, "density_g_per_cm3": 5.98, "volume_Å3_per_atom": 19.91, "magnetic_order": "none", "formation_energy_with_spin_orbit_eV_per_atom": -0.747, "band_gap_with_spin_orbit_eV": 0.0, "states_at_fermi_level_with_spin_orbit_per_eV_per_atom": 0.29, "dimensions_of_bonding": 3, "is_polar": true, "nearest_neighbours_Å": {"Pd–Al": 2.37, "Pt–Al": 2.39, "Ba–Pd": 3.49}, "neighbours": {"Ba": "2 Pd at 3.49 Å, 2 Pt at 3.50 Å, 14 Al at 3.52 to 3.76 Å and 2 Ba at 4.21 Å", "Pd": "7 Al (1 at 2.37, 2 at 2.54 and 4 at 2.62 Å) and 2 Ba at 3.49 Å", "Pt": "7 Al (1 at 2.39, 2 at 2.54 and 4 at 2.60 Å) and 2 Ba at 3.50 Å", "Al1": "1 Pd at 2.37 Å, 1 Pt at 2.39 Å (Pd–Al–Pt 180°), 8 Al (4 at 3.01 and 4 at 3.04 Å) and 2 Ba at 3.66 Å", "Al2": "1 Pd at 2.54 Å, 2 Pt at 2.60 Å, 6 Al at 2.74 to 3.36 Å and 3 Ba (2 at 3.54 and 1 at 3.74 Å)", "Al3": "1 Pt at 2.54 Å, 2 Pd at 2.62 Å, 6 Al at 2.76 to 3.36 Å and 3 Ba (2 at 3.52 and 1 at 3.76 Å)"}, "lowest_mixture_of_other_formulas": [{"formula": "BaPd2Al5", "space_group": "Immm", "share_of_atoms": 0.5, "formation_energy_eV_per_atom": -0.636, "structure_is_from": "OQMD"}, {"formula": "BaPt2Al5", "space_group": "Immm", "share_of_atoms": 0.5, "formation_energy_eV_per_atom": -0.866, "structure_is_from": "OQMD"}], "energy_above_that_mixture_meV_per_atom": 1}, "structure": {"cell": {"a": 4.213, "b": 7.317, "c": 10.336}, "sites": [["Ba", "2a", 0, 0, 0], ["Pd", "2b", 0, 0.5, 0.2308], ["Pt", "2b", 0, 0.5, 0.7705], ["Al", "2b", 0, 0.5, 0.0017], ["Al", "4d", 0, 0.1871, 0.3363], ["Al", "4d", 0, 0.1886, 0.6614]], "relaxed_in": "r²SCAN", "before_relaxation": {"source": "a calculated one from the Open Quantum Materials Database", "space_group": "Imm2", "cell": {"a": 4.22, "b": 7.347, "c": 10.363}, "sites": [["Ba", "2a", 0, 0, 0], ["Pd", "2b", 0, 0.5, 0.232], ["Pt", "2b", 0, 0.5, 0.7694], ["Al", "2b", 0, 0.5, 0.0016], ["Al", "4d", 0, 0.1881, 0.3397], ["Al", "4d", 0, 0.1898, 0.658]]}}, "notes_on_the_results": {"notes": ["No moments survive from a start with parallel spins."]}, "run_times": {"relaxation_and_ground_state": ["The learned potential PET-MAD, first guess at the structure, which DFT may not use (8 atoms): 13 s on 4 vCPUs (Intel Xeon).", "r²SCAN single point, 4 runs (8 atoms): from 12 s (288 k-points, light settings) to 25 s (540 k-points) on 4 vCPUs (AMD EPYC), summing to 72 s.", "r²SCAN relaxation, 2 runs (8 atoms): 10 s (288 k-points, 5 steps) and 12 s (540 k-points, 4 steps) on 16 vCPUs (AMD EPYC).", "r²SCAN single point with band energies (8 atoms, 288 k-points, bands at 244 k-points): 14 s on 16 vCPUs (AMD EPYC).", "r²SCAN single point with density of states (8 atoms, 135 k-points, 1,080-point k-mesh for the density of states): 14 s on 16 vCPUs (AMD EPYC).", "r²SCAN+SOC single point with density of states (8 atoms, 135 k-points, 1,080-point k-mesh for the density of states): 31 s on 16 vCPUs (AMD EPYC).", "Together these used 27 vCPU-minutes."]}}